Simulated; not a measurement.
{"material": "amorphous Ta₀.₉Nb₀.₁O₂.₅ on Si", "family": "amorphous insulators on silicon, germanium and other cubic channels", "design": {"channel": "Si", "host": "Ta", "guest": "Nb", "share": 0.1, "nitrogen": 0}, "what": "one periodic stack of amorphous Ta₀.₉Nb₀.₁O₂.₅ and Si(001), with two interfaces", "formula": "Nb3Ta27O91Si88", "method": "A stack is periodic, with two abrupt interfaces on Si(001), and has no native oxide, interlayer, hydrogen or fixed charge. The insulator has just enough extra anions to take the electrons of the faces' cut bonds. The insulator was melted and quenched between the faces by the learned potential PET-MAD, with every mass set to 25 u, under restraints that keep the channel whole, its back bonds free of anions, the anions apart and the film unpolarised. Then r²SCAN relaxed it for up to about eight steps at one k-point, with the channel's inner planes held, and lined up the two sides by the potentials at their atoms. The insulator's edges are medians over 6 cells of the glass alone, which PET-MAD quenched and r²SCAN relaxed. They are from PBE0 with 1/ε∞ of exact exchange, in one snapshot of PET-MAD's zero-point and 300 K vibrations. The channel's edges are HSE06's at r²SCAN's lattice, with the valence edge raised as spin–orbit coupling raises r²SCAN's. The code is our DFT code, but for the channel's lattice and spin–orbit shift and the glass's ε∞, which are VASP's.", "check_against_measurements": {"summary": "This method failed its check, against internal photoemission from one group on 12 channels and photoemission from seven groups on silicon. Between channels, a change in the insulator's conduction edge over the channel's valence edge was 0.68 eV off (root mean square), where 0.5 was allowed and predicting no change gives 0.70. A change of insulator was 0.69 eV off for electrons, against 0.64, and 0.87 for holes, against 0.92. Without silica, both were about twice as far off as predicting no change. Against internal photoemission, the conduction edges of insulators other than silica lay 0.5 eV too low on silicon, on average, and 0.5 eV too high on germanium. Barriers for holes were 0.7 eV too high on average, and Al₂O₃'s and HfO₂'s on silicon 0.9 to 2.3 eV too high. Nine of the alloy channels weren't compared, SiGe among them. The channel's gap, which the barrier for electrons subtracts, is unchecked, as are the density, the permittivity and the bonds.", "properties": {}}, "caveats": ["The potential feels no long-range field, and it sets where the ions near the interface end up, and so the interface's dipole. Melting eight pairs again in r²SCAN moved their mean barriers by up to 0.7 eV, and the standard errors leave that out.", "A stack has a gap if r²SCAN gives it over 0.3 eV at its one k-point. The others are averaged in, and the mean is unsound if they are the majority.", "By our own rule, a cell is partly crystallised if its cations' strongest Bragg peak is over half a perfect crystal's. Glassy ones have 0.15 to 0.4 of it, and some lie between.", "The hybrid's gaps of these glasses can miss those of real films by about 2 eV either way. Silica's is 9.9 eV against a measured 8.9 (Afanas'ev and Stesmans, 2000)."], "against_photoemission": "This very pair wasn't compared. In the check's Ta₂O₅ on Si, the barrier for holes is 0.53 eV above one group's measured value. This design may miss by another amount.", "this_stack": {"electron_barrier_ev": 0.795, "hole_barrier_ev": 3.538, "r2scan_gap_at_one_k_point_ev": 1.188}, "mean_of_all_stacks": {"electron_barrier_ev": 0.449, "hole_barrier_ev": 3.884, "percent_with_a_gap": 70.0}, "partly_crystallised": false, "strongest_bragg_peak_of_the_cations": 0.317, "mean_atom_of_the_channel_faces": {"bonds_to_insulator_anions": 2.062, "bonds_to_insulator_cations": 0.0, "bonds_along_the_face": 0.0, "share_with_under_four_bonds": 0.0}, "largest_force_left_ev_angstrom": 0.126, "quench_ps": 13.8, "structure_from_learned_potential": {"lattice_angstrom": [[10.88, 0.0, 0.0], [0.0, 10.88, 0.0], [0.0, 0.0, 31.471]], "sites_fractional": [["Si", 0.0169, 0.0189, 0.42], ["Si", 0.2216, 0.2243, 0.4236], ["Si", 0.982, 0.47, 0.4327], ["Si", 0.2602, 0.7718, 0.4275], ["Si", 0.4531, 0.99, 0.4369], ["Si", 0.7698, 0.264, 0.4341], ["Si", 0.5217, 0.5228, 0.4366], ["Si", 0.7292, 0.7338, 0.4421], ["Si", 0.1201, 0.3762, 0.3858], ["Si", 0.3714, 0.1222, 0.385], ["Si", 0.1265, 0.8741, 0.3814], ["Si", 0.3752, 0.6214, 0.3917], ["Si", 0.6224, 0.3743, 0.3932], ["Si", 0.8644, 0.127, 0.3861], ["Si", 0.6201, 0.8817, 0.3985], ["Si", 0.8738, 0.6285, 0.3954], ["Si", 0.9965, 0.2485, 0.344], ["Si", 0.2515, 0.0002, 0.3416], ["Si", 0.9935, 0.7436, 0.346], ["Si", 0.2513, 0.5012, 0.3462], ["Si", 0.5019, 0.2524, 0.3468], ["Si", 0.7409, 0.9942, 0.3476], ["Si", 0.5012, 0.7534, 0.3492], ["Si", 0.7501, 0.5008, 0.3488], ["Si", 0.125, 0.125, 0.3025], ["Si", 0.375, 0.375, 0.3025], ["Si", 0.125, 0.625, 0.3025], ["Si", 0.375, 0.875, 0.3025], ["Si", 0.625, 0.125, 0.3025], ["Si", 0.875, 0.375, 0.3025], ["Si", 0.625, 0.625, 0.3025], ["Si", 0.875, 0.875, 0.3025], ["Si", 0.0, 0.0, 0.2593], ["Si", 0.25, 0.25, 0.2593], ["Si", 0.0, 0.5, 0.2593], ["Si", 0.25, 0.75, 0.2593], ["Si", 0.5, 0.0, 0.2593], ["Si", 0.75, 0.25, 0.2593], ["Si", 0.5, 0.5, 0.2593], ["Si", 0.75, 0.75, 0.2593], ["Si", 0.125, 0.375, 0.2161], ["Si", 0.375, 0.125, 0.2161], ["Si", 0.125, 0.875, 0.2161], ["Si", 0.375, 0.625, 0.2161], ["Si", 0.625, 0.375, 0.2161], ["Si", 0.875, 0.125, 0.2161], ["Si", 0.625, 0.875, 0.2161], ["Si", 0.875, 0.625, 0.2161], ["Si", 0.0, 0.25, 0.1729], ["Si", 0.25, 0.0, 0.1729], ["Si", 0.0, 0.75, 0.1729], ["Si", 0.25, 0.5, 0.1729], ["Si", 0.5, 0.25, 0.1729], ["Si", 0.75, 0.0, 0.1729], ["Si", 0.5, 0.75, 0.1729], ["Si", 0.75, 0.5, 0.1729], ["Si", 0.125, 0.125, 0.1296], ["Si", 0.375, 0.375, 0.1296], ["Si", 0.125, 0.625, 0.1296], ["Si", 0.375, 0.875, 0.1296], ["Si", 0.625, 0.125, 0.1296], ["Si", 0.875, 0.375, 0.1296], ["Si", 0.625, 0.625, 0.1296], ["Si", 0.875, 0.875, 0.1296], ["Si", 0.0041, 0.9964, 0.0857], ["Si", 0.251, 0.2474, 0.0849], ["Si", 0.9976, 0.5023, 0.0864], ["Si", 0.2476, 0.7564, 0.0857], ["Si", 0.4993, 0.9954, 0.0872], ["Si", 0.749, 0.2547, 0.0882], ["Si", 0.497, 0.4994, 0.0873], ["Si", 0.7584, 0.745, 0.0866], ["Si", 0.1283, 0.3834, 0.0441], ["Si", 0.3706, 0.1105, 0.0426], ["Si", 0.1247, 0.8759, 0.0384], ["Si", 0.3745, 0.628, 0.0457], ["Si", 0.6221, 0.3756, 0.0447], ["Si", 0.8809, 0.1327, 0.0479], ["Si", 0.6336, 0.8734, 0.0468], ["Si", 0.8764, 0.6216, 0.0394], ["Si", 0.9736, 0.2856, 0.006], ["Si", 0.2387, 0.0078, 0.9908], ["Si", 0.0251, 0.7244, 0.9955], ["Si", 0.2376, 0.5229, 0.0006], ["Si", 0.5244, 0.2162, 0.0073], ["Si", 0.7396, 0.0239, 0.008], ["Si", 0.5297, 0.7259, 0.0069], ["Si", 0.7323, 0.5051, 0.9981], ["O", 0.9632, 0.8148, 0.7374], ["O", 0.8707, 0.3727, 0.4405], ["Ta", 0.3297, 0.1738, 0.7467], ["O", 0.0262, 0.6022, 0.8658], ["O", 0.8677, 0.8962, 0.6066], ["O", 0.4373, 0.0613, 0.4825], ["Ta", 0.0491, 0.6866, 0.7133], ["O", 0.7476, 0.7502, 0.9247], ["O", 0.0081, 0.6641, 0.6569], ["O", 0.3707, 0.424, 0.5993], ["Ta", 0.1668, 0.6711, 0.8456], ["O", 0.2189, 0.6901, 0.7186], ["O", 0.4724, 0.9843, 0.8896], ["O", 0.0023, 0.2685, 0.7424], ["Ta", 0.8035, 0.8437, 0.5466], ["O", 0.89, 0.8436, 0.8594], ["Nb", 0.36, 0.6819, 0.6776], ["Ta", 0.4082, 0.4482, 0.5384], ["O", 0.5278, 0.564, 0.5591], ["O", 0.2795, 0.7293, 0.6337], ["O", 0.9284, 0.3139, 0.5279], ["O", 0.3129, 0.4583, 0.9633], ["O", 0.7407, 0.488, 0.9444], ["O", 0.0243, 0.9746, 0.9084], ["O", 0.8829, 0.4154, 0.8833], ["O", 0.387, 0.5089, 0.6806], ["Ta", 0.4051, 0.8414, 0.9129], ["O", 0.8444, 0.3618, 0.9921], ["O", 0.2958, 0.2745, 0.7962], ["O", 0.4333, 0.2756, 0.5354], ["O", 0.7492, 0.9002, 0.787], ["O", 0.4488, 0.968, 0.6378], ["O", 0.364, 0.8697, 0.4433], ["O", 0.5486, 0.2307, 0.6563], ["Ta", 0.3212, 0.1518, 0.5182], ["O", 0.0438, 0.4914, 0.5793], ["O", 0.2818, 0.2577, 0.4686], ["O", 0.9704, 0.7783, 0.952], ["O", 0.7671, 0.0042, 0.5335], ["O", 0.9841, 0.8093, 0.5417], ["O", 0.6254, 0.6264, 0.449], ["Ta", 0.621, 0.6119, 0.608], ["O", 0.7431, 0.2049, 0.4808], ["O", 0.2714, 0.7603, 0.8841], ["Ta", 0.0916, 0.8734, 0.5012], ["Ta", 0.0621, 0.1371, 0.9138], ["O", 0.3202, 0.0558, 0.6949], ["O", 0.1264, 0.0175, 0.6242], ["O", 0.9777, 0.9444, 0.4645], ["O", 0.0343, 0.3984, 0.8194], ["O", 0.7212, 0.9962, 0.8969], ["O", 0.5218, 0.7268, 0.8878], ["O", 0.8199, 0.4256, 0.7834], ["O", 0.3616, 0.2968, 0.7108], ["O", 0.8065, 0.1364, 0.6464], ["O", 0.5953, 0.444, 0.6319], ["O", 0.1134, 0.1241, 0.4358], ["O", 0.0491, 0.4843, 0.4787], ["Ta", 0.8316, 0.3193, 0.9267], ["O", 0.237, 0.5361, 0.8188], ["O", 0.7917, 0.6091, 0.6236], ["O", 0.9389, 0.1205, 0.576], ["O", 0.1758, 0.749, 0.4715], ["Ta", 0.2931, 0.0658, 0.6285], ["O", 0.1332, 0.6223, 0.9842], ["Nb", 0.424, 0.3624, 0.6506], ["Ta", 0.5993, 0.1104, 0.8811], ["O", 0.4621, 0.2358, 0.8833], ["O", 0.4343, 0.8157, 0.714], ["O", 0.6787, 0.7566, 0.5718], ["O", 0.647, 0.9817, 0.71], ["O", 0.6278, 0.1133, 0.8226], ["O", 0.4775, 0.7914, 0.9647], ["O", 0.7301, 0.5697, 0.8578], ["Ta", 0.1925, 0.3568, 0.835], ["O", 0.298, 0.2312, 0.6362], ["O", 0.8254, 0.9751, 0.9701], ["O", 0.0998, 0.7799, 0.8078], ["O", 0.5309, 0.6908, 0.6479], ["O", 0.3411, 0.0672, 0.5715], ["O", 0.9787, 0.0018, 0.7943], ["Ta", 0.6501, 0.6178, 0.9058], ["O", 0.9018, 0.1783, 0.8966], ["O", 0.8102, 0.1331, 0.7534], ["O", 0.5216, 0.4885, 0.9091], ["O", 0.7774, 0.7781, 0.4891], ["Ta", 0.9172, 0.8342, 0.8013], ["O", 0.8355, 0.3804, 0.6136], ["Ta", 0.0869, 0.3966, 0.5304], ["O", 0.979, 0.0289, 0.6905], ["Ta", 0.8109, 0.1845, 0.538], ["O", 0.005, 0.2756, 0.954], ["O", 0.9894, 0.5494, 0.7411], ["O", 0.9866, 0.4254, 0.6745], ["Ta", 0.86, 0.8849, 0.9182], ["O", 0.4598, 0.2671, 0.9652], ["Ta", 0.4097, 0.3678, 0.9191], ["Ta", 0.9443, 0.0327, 0.6275], ["O", 0.1933, 0.9997, 0.513], ["O", 0.7627, 0.3496, 0.6963], ["O", 0.1484, 0.2049, 0.8679], ["Ta", 0.6771, 0.0416, 0.7674], ["O", 0.1692, 0.1033, 0.7523], ["O", 0.6829, 0.2439, 0.9131], ["O", 0.2468, 0.4905, 0.5282], ["O", 0.2665, 0.4054, 0.8861], ["Nb", 0.7122, 0.2796, 0.6402], ["Ta", 0.8992, 0.3961, 0.729], ["Ta", 0.9972, 0.0925, 0.7445], ["O", 0.1749, 0.252, 0.5404], ["Ta", 0.4784, 0.9676, 0.6958], ["O", 0.6306, 0.1175, 0.9916], ["Ta", 0.9393, 0.5145, 0.6266], ["Ta", 0.8884, 0.5121, 0.8307], ["O", 0.6944, 0.2325, 0.5755], ["O", 0.6223, 0.6192, 0.9886], ["O", 0.2964, 0.9299, 0.9516], ["O", 0.1591, 0.1146, 0.9671], ["O", 0.8764, 0.6635, 0.8018], ["O", 0.4809, 0.0786, 0.7535], ["O", 0.4655, 0.473, 0.4806]]}, "structure_after_r2scan": {"lattice_angstrom": [[10.88, 0.0, 0.0], [0.0, 10.88, 0.0], [0.0, 0.0, 31.471]], "sites_fractional": [["Si", 0.0208, 0.0215, 0.419], ["Si", 0.2236, 0.2265, 0.4217], ["Si", 0.9844, 0.4724, 0.4314], ["Si", 0.2641, 0.7753, 0.4264], ["Si", 0.4569, 0.9916, 0.4346], ["Si", 0.7723, 0.2681, 0.433], ["Si", 0.5247, 0.5271, 0.4339], ["Si", 0.7308, 0.7368, 0.4398], ["Si", 0.1219, 0.3789, 0.3851], ["Si", 0.3734, 0.1239, 0.384], ["Si", 0.1284, 0.8758, 0.381], ["Si", 0.3759, 0.6238, 0.3908], ["Si", 0.6241, 0.3761, 0.3925], ["Si", 0.8658, 0.1278, 0.3863], ["Si", 0.6224, 0.8841, 0.3974], ["Si", 0.8762, 0.6311, 0.395], ["Si", 0.9977, 0.2495, 0.3439], ["Si", 0.253, 0.0016, 0.3411], ["Si", 0.9953, 0.7452, 0.3455], ["Si", 0.2528, 0.5027, 0.3454], ["Si", 0.5036, 0.2537, 0.346], ["Si", 0.7431, 0.9959, 0.3468], ["Si", 0.5022, 0.7553, 0.3485], ["Si", 0.7523, 0.502, 0.3482], ["Si", 0.125, 0.125, 0.3025], ["Si", 0.375, 0.375, 0.3025], ["Si", 0.125, 0.625, 0.3025], ["Si", 0.375, 0.875, 0.3025], ["Si", 0.625, 0.125, 0.3025], ["Si", 0.875, 0.375, 0.3025], ["Si", 0.625, 0.625, 0.3025], ["Si", 0.875, 0.875, 0.3025], ["Si", 0.0, 0.0, 0.2593], ["Si", 0.25, 0.25, 0.2593], ["Si", 0.0, 0.5, 0.2593], ["Si", 0.25, 0.75, 0.2593], ["Si", 0.5, 0.0, 0.2593], ["Si", 0.75, 0.25, 0.2593], ["Si", 0.5, 0.5, 0.2593], ["Si", 0.75, 0.75, 0.2593], ["Si", 0.125, 0.375, 0.2161], ["Si", 0.375, 0.125, 0.2161], ["Si", 0.125, 0.875, 0.2161], ["Si", 0.375, 0.625, 0.2161], ["Si", 0.625, 0.375, 0.2161], ["Si", 0.875, 0.125, 0.2161], ["Si", 0.625, 0.875, 0.2161], ["Si", 0.875, 0.625, 0.2161], ["Si", 0.0, 0.25, 0.1729], ["Si", 0.25, 0.0, 0.1729], ["Si", 0.0, 0.75, 0.1729], ["Si", 0.25, 0.5, 0.1729], ["Si", 0.5, 0.25, 0.1729], ["Si", 0.75, 0.0, 0.1729], ["Si", 0.5, 0.75, 0.1729], ["Si", 0.75, 0.5, 0.1729], ["Si", 0.125, 0.125, 0.1296], ["Si", 0.375, 0.375, 0.1296], ["Si", 0.125, 0.625, 0.1296], ["Si", 0.375, 0.875, 0.1296], ["Si", 0.625, 0.125, 0.1296], ["Si", 0.875, 0.375, 0.1296], ["Si", 0.625, 0.625, 0.1296], ["Si", 0.875, 0.875, 0.1296], ["Si", 0.0042, 0.996, 0.0859], ["Si", 0.2511, 0.2463, 0.0851], ["Si", 0.9977, 0.5016, 0.0862], ["Si", 0.2485, 0.7555, 0.0854], ["Si", 0.4991, 0.9946, 0.0871], ["Si", 0.7493, 0.2548, 0.0881], ["Si", 0.4971, 0.499, 0.0871], ["Si", 0.7579, 0.7449, 0.0865], ["Si", 0.1281, 0.3813, 0.0438], ["Si", 0.3694, 0.1091, 0.0424], ["Si", 0.1235, 0.8747, 0.0382], ["Si", 0.3745, 0.6265, 0.0447], ["Si", 0.6216, 0.3751, 0.0441], ["Si", 0.8796, 0.13, 0.0477], ["Si", 0.6323, 0.8715, 0.0463], ["Si", 0.8749, 0.6203, 0.039], ["Si", 0.9724, 0.2831, 0.0064], ["Si", 0.2381, 0.0052, 0.9912], ["Si", 0.0239, 0.7228, 0.996], ["Si", 0.2353, 0.522, 0.0005], ["Si", 0.5232, 0.2149, 0.0078], ["Si", 0.7372, 0.0228, 0.0079], ["Si", 0.5296, 0.7242, 0.0059], ["Si", 0.7315, 0.5041, 0.9975], ["O", 0.9619, 0.8133, 0.736], ["O", 0.8734, 0.3759, 0.4405], ["Ta", 0.334, 0.1793, 0.7446], ["O", 0.0234, 0.6017, 0.8645], ["O", 0.8727, 0.902, 0.6045], ["O", 0.4431, 0.0644, 0.4804], ["Ta", 0.0549, 0.6881, 0.7136], ["O", 0.7487, 0.7496, 0.923], ["O", 0.0139, 0.6646, 0.6573], ["O", 0.379, 0.4306, 0.5976], ["Ta", 0.1665, 0.6688, 0.8446], ["O", 0.2257, 0.6989, 0.7163], ["O", 0.472, 0.9816, 0.8886], ["O", 0.0086, 0.2695, 0.7416], ["Ta", 0.8082, 0.849, 0.5438], ["O", 0.8927, 0.845, 0.8583], ["Nb", 0.3655, 0.692, 0.6755], ["Ta", 0.4147, 0.4509, 0.5355], ["O", 0.5389, 0.5623, 0.5566], ["O", 0.2863, 0.7404, 0.6315], ["O", 0.9331, 0.3183, 0.5271], ["O", 0.3085, 0.4581, 0.9621], ["O", 0.7437, 0.4863, 0.944], ["O", 0.025, 0.9727, 0.9084], ["O", 0.88, 0.4103, 0.8823], ["O", 0.391, 0.5183, 0.6783], ["Ta", 0.4028, 0.8403, 0.9125], ["O", 0.8428, 0.3582, 0.9917], ["O", 0.2964, 0.2763, 0.7941], ["O", 0.4383, 0.2792, 0.5334], ["O", 0.7525, 0.903, 0.7857], ["O", 0.4575, 0.9783, 0.635], ["O", 0.369, 0.8713, 0.4424], ["O", 0.5528, 0.2351, 0.6555], ["Ta", 0.3259, 0.1541, 0.5155], ["O", 0.0501, 0.4921, 0.5788], ["O", 0.2847, 0.2605, 0.4668], ["O", 0.9689, 0.7773, 0.9522], ["O", 0.7729, 0.0103, 0.5319], ["O", 0.9865, 0.8118, 0.5399], ["O", 0.6277, 0.6295, 0.4479], ["Ta", 0.6274, 0.6172, 0.6055], ["O", 0.7442, 0.2119, 0.4802], ["O", 0.2706, 0.7605, 0.8823], ["Ta", 0.0982, 0.8758, 0.5005], ["Ta", 0.0639, 0.1348, 0.9137], ["O", 0.3278, 0.0638, 0.692], ["O", 0.1322, 0.0249, 0.623], ["O", 0.9845, 0.9458, 0.4638], ["O", 0.0337, 0.3969, 0.8196], ["O", 0.7213, 0.9945, 0.8955], ["O", 0.5193, 0.7226, 0.8885], ["O", 0.8224, 0.4265, 0.7824], ["O", 0.364, 0.3037, 0.7088], ["O", 0.812, 0.1412, 0.6451], ["O", 0.5996, 0.4495, 0.6316], ["O", 0.1147, 0.1284, 0.435], ["O", 0.0535, 0.4861, 0.4775], ["Ta", 0.8313, 0.3161, 0.9268], ["O", 0.2346, 0.5342, 0.8178], ["O", 0.7974, 0.6128, 0.6214], ["O", 0.9428, 0.1257, 0.5749], ["O", 0.1814, 0.7515, 0.4708], ["Ta", 0.2994, 0.0733, 0.6261], ["O", 0.1316, 0.6215, 0.9835], ["Nb", 0.4304, 0.3714, 0.6489], ["Ta", 0.5986, 0.1082, 0.8804], ["O", 0.4606, 0.2318, 0.8836], ["O", 0.443, 0.8254, 0.7106], ["O", 0.6838, 0.7618, 0.5696], ["O", 0.6549, 0.9912, 0.7089], ["O", 0.6279, 0.1147, 0.8219], ["O", 0.477, 0.7937, 0.9643], ["O", 0.7289, 0.5685, 0.8584], ["Ta", 0.1924, 0.3535, 0.8343], ["O", 0.3046, 0.2383, 0.6334], ["O", 0.8206, 0.9733, 0.9692], ["O", 0.0992, 0.7729, 0.805], ["O", 0.5354, 0.6969, 0.6446], ["O", 0.347, 0.0717, 0.5691], ["O", 0.9869, 0.998, 0.7923], ["Ta", 0.6483, 0.6159, 0.9069], ["O", 0.9033, 0.1755, 0.8967], ["O", 0.8168, 0.1366, 0.7549], ["O", 0.5219, 0.4837, 0.9087], ["O", 0.7795, 0.7834, 0.4867], ["Ta", 0.9178, 0.8323, 0.8005], ["O", 0.8391, 0.3852, 0.6125], ["Ta", 0.0924, 0.3996, 0.5293], ["O", 0.9814, 0.0307, 0.6895], ["Ta", 0.8137, 0.1911, 0.5369], ["O", 0.0036, 0.2717, 0.9542], ["O", 0.999, 0.548, 0.7408], ["O", 0.9895, 0.4268, 0.6735], ["Ta", 0.8611, 0.884, 0.9183], ["O", 0.4574, 0.2678, 0.9659], ["Ta", 0.4079, 0.3656, 0.9193], ["Ta", 0.9498, 0.0368, 0.6258], ["O", 0.1995, 0.005, 0.5103], ["O", 0.7685, 0.3514, 0.6955], ["O", 0.1493, 0.2028, 0.867], ["Ta", 0.6819, 0.0463, 0.767], ["O", 0.1751, 0.1038, 0.7492], ["O", 0.683, 0.2404, 0.9126], ["O", 0.2526, 0.4937, 0.5271], ["O", 0.2669, 0.4054, 0.8846], ["Nb", 0.7172, 0.2834, 0.6397], ["Ta", 0.9048, 0.397, 0.729], ["Ta", 0.0024, 0.0925, 0.7435], ["O", 0.1786, 0.2544, 0.5386], ["Ta", 0.4876, 0.9785, 0.693], ["O", 0.6286, 0.1163, 0.9909], ["Ta", 0.945, 0.5175, 0.6258], ["Ta", 0.8865, 0.5117, 0.8312], ["O", 0.6974, 0.2388, 0.5747], ["O", 0.621, 0.6187, 0.9849], ["O", 0.294, 0.9277, 0.9512], ["O", 0.1593, 0.1133, 0.9673], ["O", 0.8736, 0.6625, 0.8007], ["O", 0.486, 0.0863, 0.7515], ["O", 0.468, 0.4757, 0.478]]}, "definitions": "The barrier for holes is the channel's valence edge less the insulator's, and that for electrons is the insulator's conduction edge less the channel's. By our own rule, the glass's valence edge passes over one filled level for every 20 anions, which in oxides usually puts it 0.2 to 0.7 eV under the highest, and with nitrogen can put it further. Its conduction edge passes over up to as many empty levels that are spread over fewer than ten atoms.", "run_times": ["r²SCAN and HSE06 on the channel's crystal in our DFT code (8 atoms): 26 s on 16 vCPUs (Intel Xeon).", "melt, quench and vibrations of the glass with PET-MAD, 6 runs (98 atoms): 965 to 2,458 s each on 4 vCPUs (AMD EPYC, Intel Xeon).", "r²SCAN relaxation of the glass in our DFT code, 6 runs (98 atoms): 195 to 579 s each on 16 vCPUs (AMD EPYC, Intel Xeon).", "levels of the glass in our DFT code, once with HSE06 and twice with dielectric-dependent PBE0, 6 runs (98 atoms): 255 to 442 s each on 16 vCPUs (AMD EPYC, Intel Xeon).", "melt and quench of the insulator on the channel with PET-MAD, 10 runs (209 atoms): 498 to 1,234 s each on 16 vCPUs (AMD EPYC, Intel Xeon).", "r²SCAN relaxation of the stack in our DFT code, 10 runs (209 atoms): 103 to 604 s each on 16 vCPUs (AMD EPYC, Intel Xeon)."]}